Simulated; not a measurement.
{"formula": "MgTiO3", "space_group": "R-3", "property": "the elastic constants, and the bulk, shear and Young's moduli, in a hybrid", "method": {"name": "small strains in a hybrid, starting from the crystal as relaxed in r²SCANh", "program": "dft", "run_in": "r²SCANh", "as_run": ["The DFT code strained the relaxed crystal in r²SCANh. Its stresses are corrected for a coarse k-mesh by runs of r²SCAN."], "in_general": "The crystal is strained slightly along each independent direction, in the hybrid that relaxed it and its own magnetic order. Each cell's atoms are relaxed on a coarse k-mesh, and r²SCAN's change of stress on a fine one corrects for that, except in a magnetic or correlated insulator, or where a strain nearly closes r²SCAN's gap. The moduli are Hill's means at 0 K. The DFT code relaxes the crystal and each strained cell's atoms, and gives the stresses. Our own scripts combine them and fit the constants."}, "notes": ["The DFT code strained the relaxed crystal in r²SCANh. Its stresses are corrected for a coarse k-mesh by runs of r²SCAN."], "structure": {"cell": {"a": 5.04, "c": 13.843}, "sites": [["Mg", "6c", 0, 0, 0.1453], ["Ti", "6c", 0, 0, 0.3558], ["O", "18f", 0.0176, 0.3719, 0.9201]], "relaxed_in": "r²SCANh", "starting_structure": "a measured one from the Crystallography Open Database"}, "values": {"bulk_modulus_in_GPa": 184, "shear_modulus_in_GPa": 98, "Young's_modulus_in_GPa": 250}, "notes_on_the_results": {"notes": ["Elastic constants in GPa (atoms relaxed under strains of about 1%, x along a and y in the plane of a and b): C₁₁ = 356, C₁₂ = 150, C₁₃ = 93.5, C₃₃ = 291, C₄₄ = 88.2, C₁₄ = 16.2, C₁₅ = 5.2.", "A polycrystal, by Hill's mean: bulk modulus 184 GPa, shear modulus 98.3 GPa, Young's modulus 250 GPa, Poisson's ratio 0.27.", "Held at the hybrid's lattice and not its own, and with its atoms relaxed, r²SCAN gives a bulk modulus of 185 GPa and a shear modulus of 96.8 GPa."]}, "run_times": {"this_calculation": ["r²SCAN relaxation in a fixed cell for the elastic constants, 5 runs (10 atoms, 6×6×6 k-mesh): from 11 s to 19 s (both of those: 5 steps) on 16 vCPUs (AMD EPYC), summing to 80 s.", "r²SCANh relaxation in a fixed cell for the elastic constants, 4 runs (10 atoms, 3×3×3 k-mesh): from 34 s (5 steps) to 93 s (6 steps) on 16 vCPUs (AMD EPYC), summing to 4.0 min.", "r²SCAN single point for the elastic constants, 8 runs (10 atoms): from 4 s (3×3×3 k-mesh) to 19 s (6×6×6 k-mesh) on 4 vCPUs (AMD EPYC), summing to 92 s.", "Together these used 91 vCPU-minutes."]}}